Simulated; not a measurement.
{"formula": "Ce2Ni2Zn", "space_group": "Immm", "property": "magnetic ordering temperature, exchange couplings and magnons", "method": {"name": "r²SCAN linear response, with a classical Monte Carlo", "program": "The DFT code and UppASD 6.0.2"}, "notes": ["The spins are turned slightly, with all the electrons free to relax, and the energy is mapped on E = −Σ J e·e over pairs of unit vectors, so a positive J favours parallel spins.", "The response is on a k-mesh of 605 points, with 112 empty bands and a smearing of 0.1 eV.", "The Curie–Weiss temperature is much rougher than an ordering temperature, and can have the wrong sign where couplings compete.", "The remaining notes are on the crystal's structure and ground state.", "r²SCAN leaves the 4f electron of trivalent Ce at the Fermi level, which can make an insulator a metal. A partly filled 4f shell has several states in r²SCAN, and a calculation can end in one that is up to 0.1 eV per atom above the lowest.", "r²SCAN can give a metal moments that are too large, or that the real one lacks, and can choose the wrong order."], "caution": "Some of these results are doubtful; see the notes after them.", "values": {"neel_temperature_K": null}, "structure": {"cell": {"a": 4.4, "b": 5.407, "c": 7.844}, "sites": [["Ce", "4i", 0, 0, 0.2994], ["Ni", "4g", 0, 0.2586, 0], ["Zn", "2b", 0, 0.5, 0.5]], "relaxed_in": "r²SCAN", "starting_structure": "a calculated one from the Materials Project"}, "ground_state": {"method": "r²SCAN", "program": "dft", "energy_above_hull_meV_per_atom": 71, "magnetic_order": "antiferromagnetic"}, "notes_on_the_results": {"notes": ["Because of the f moments of Ce, none of the figures below is given as a value.", "In this calculation it is a metal. Its spins are Ce 0.77 μB, with what they induce around them. Spin–orbit coupling is left out, and the functional describes the f moments of Ce badly, so what follows may be far from the truth.", "The chief couplings in meV, each with the first atom's number of such neighbours and how their spins lie: Ce–Ce +3.63 (1 at 3.15 Å, parallel), +4.63 (2 at 3.57 Å, parallel), −0.39 (2 at 3.57 Å, opposed), −0.77 (1 at 4.70 Å, parallel), −0.25 (4 at 5.25 Å, opposed), +0.08 (4 at 5.25 Å, parallel), −0.76 (2 at 5.41 Å, opposed), +0.42 (2 at 5.41 Å, opposed), −0.86 (2 at 6.44 Å, opposed). They are chosen by strength, number and nearness, and the strongest left out is Ce–Ce −0.60 (2 at 7.17 Å, opposed), +0.11 (4 at 7.17 Å, half opposed).", "All of one atom's couplings add up to: Ce +18.1 meV. In such a sum each counts as positive where it favours this order. The model fades them out between 7 and 14 Å, and each sum is of the faded ones, though the chief couplings are given whole. Pairs that the crystal's symmetry relates have different couplings in this order, which no Heisenberg model on a rigid lattice would give. The couplings are therefore averaged for all but the magnons, and then add up to: Ce +6.32 meV. In the model, parallel spins lie 0.62 meV per spin above this order, with the structure held.", "Cooled in UppASD, the model ends in a spiral or canted state, 2.1 meV per spin below this order. That gain is 39.5% of the cooled state's energy. In that state the Ce–Ce pairs at 3.57 Å that are opposed in this order have a mean cosine of +0.62, and the Ce–Ce pairs at 5.41 Å that are opposed in this order have a mean cosine of +0.67.", "In a classical Monte Carlo (UppASD) the cooled state orders at 22 K, against 40 K in mean field. That state isn't the collinear order that was calculated. Couplings from small turns may not hold so far from the calculated order, so they suggest only that turning some spins would lower it. Moments this small change their size as they turn, which the model leaves out, so the temperatures may be wrong by a factor of two or more. The Curie–Weiss temperature is +20 K."]}, "run_times": {"this_property": ["r²SCAN single point (10 atoms, 75 k-points, spin-polarised, light settings): 58 s on 4 vCPUs (AMD EPYC).", "r²SCAN single point with exchange couplings (10 atoms, 605 k-points, spin-polarised): 93 min on 16 vCPUs (AMD EPYC).", "UppASD, classical Heisenberg Monte Carlo temperature scan with the model's ground state and spin waves (4 spins and 476 couplings per cell, supercells of some thousands of spins): 66 s on 16 vCPUs (Intel Xeon).", "Together these used 25 vCPU-hours."]}}